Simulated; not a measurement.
{"formula": "NbAu2", "space_group": "P6/mmm", "property": "relaxed structure and ground state", "method": {"name": "PBE+D3", "program": "dft", "in_general": "The crystal is relaxed with density functional theory in a plane-wave PAW code, using PBE+D3, with spin. That is PBE, a GGA functional, with the D3(BJ) correction for dispersion forces. DFT starts from a learned potential's guess (PET-MAD or PET-OMat) where that lies near the starting structure, and from the starting structure too where the guess goes far. A few collinear magnetic orders are tried wherever a moment survives, and the relaxation keeps the starting symmetry unless such an order lowers it. All this is at 0 K, for perfectly ordered crystals, without zero-point energy, spin–orbit coupling or a Hubbard U."}, "values": {"volume_Å3_per_atom": 16.93, "density_g_per_cm3": 15.92, "formation_energy_eV_per_atom": -0.171, "band_gap_eV": 0.0, "magnetic_order": "none"}, "structure": {"cell": {"a": 4.633, "c": 2.732}, "sites": [["Nb", "1a", 0, 0, 0], ["Au", "2d", "1/3", "2/3", 0.5]], "relaxed_in": "PBE+D3", "starting_structure": "a measured one from the Crystallography Open Database", "before_relaxation": {"space_group": "P6/mmm", "cell": {"a": 4.61, "c": 2.72}, "sites": [["Nb", "1a", 0, 0, 0], ["Au", "2d", "1/3", "2/3", 0.5]]}}, "measured": ["Measured at an unlisted temperature: a = 4.610 Å and c = 2.720 Å (Naturwissenschaften 47, 512, 1960; COD 1510446). The relaxed volume is 1.4% larger."], "notes_on_the_results": {"notes": ["Relaxed NbAu₂: space group P6/mmm, 3 atoms in the primitive cell, 16.93 Å³ per atom, 15.92 g/cm³", "Neighbours: Nb has 2 Nb at 2.73 Å and 12 Au at 3.00 Å. Au has 5 Au (3 at 2.67 and 2 at 2.73 Å) and 6 Nb at 3.00 Å.", "Formation energy: −0.171 eV per atom, from bcc Nb (space group Im-3m) and fcc Au (space group Fm-3m).", "Magnetism: no moments. No lower state came from starting with parallel spins. The first, coarse run had moments, which died in the relaxation.", "Band gap (PBE+D3): none, so it is a metal. The density of states at the Fermi level, averaged over about 0.1 eV, is 0.29 per eV per atom."]}, "run_times": {"this_calculation": ["PBE+D3 single point, 4 runs (3 atoms): from 4 s (200 k-points, spin-polarised) to 8 s (832 k-points, light settings) on 4 vCPUs, summing to 20 s.", "PBE+D3 relaxation, 3 runs (3 atoms): from 7 s (896 k-points, spin-polarised, 6 steps) to 33 s (4,704 k-points, 5 steps) on 4 vCPUs, summing to 60 s.", "PBE+D3 single point with band energies (3 atoms, 1,134 k-points, bands at 320 k-points): 6 s on 4 vCPUs (AMD EPYC).", "s-dftd3, D3 dispersion energies at several volumes (3 atoms): 1 s on 4 vCPUs (AMD EPYC).", "Together these used 5.8 vCPU-minutes."]}}